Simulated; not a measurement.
{"formula": "PtAu6Zn10", "space_group": "P-31m", "property": "optical response and colour of a metal", "method": {"name": "r²SCAN", "program": "dft", "known_error": "In our tests on 21 metals, its reflectance near 633 nm missed the measured one by 4 percentage points in the median, but by 19 to 28 in copper, TiN and AuAl₂, and in an earlier test by 38 in VN."}, "notes": ["The spectrum is that of independent particles, without local fields or spin–orbit coupling. The free electrons' damping isn't calculated, but taken as 0.1 eV. The transitions between bands are smeared by 0.1 eV, and their lifetimes, which would smooth peaks and dips, are left out.", "A reflectance is a flat surface's at normal incidence, and the colour is that of its mirror reflection in daylight. They and ε are means over polarisations. The film is free-standing and has that mean ε, and the sunlight is AM1.5G. The sphere is far smaller than the wavelength, and a value for a range is a mean over photon energy.", "r²SCAN puts the filled d bands of Au too high, so any transitions from them begin too low, in a true metal by some tenths of an eV.", "The lowest plasmon is taken as the first energy at which ε₁ rises through zero with an ε₂ under 2, or under 5 if that zero is sharp."], "values": {"unscreened_plasma_energy_of_free_electrons_eV": 5.93, "least_unscreened_plasma_energy_over_polarisations_eV": 5.46, "polarisation_of_plasmon_and_onset": "along c", "lowest_plasmon_eV": null, "interband_onset_eV": null, "reflectance_percent": {"450 nm": 68, "550 nm": 72, "633 nm": 75, "650 nm": 75}, "permittivity_at_633_nm": {"ε1": -18, "ε2": 18}, "interband_ε2": {"0.5 eV": 144, "0.75 eV": 77, "1 eV": 44, "1.25 eV": 33, "1.5 eV": 27, "2 eV": 17, "3 eV": 9.2, "5 eV": 4.3}, "plasmonic_quality_−ε1/ε2_at_633_nm": 1.0, "colour_CIELAB": {"L*": 88, "a*": 0, "b*": 4, "C*": 4}, "sunlight_absorbed_by_an_opaque_piece_percent": 23, "daylight_through_a_10_nm_film_percent": 22, "width_of_hyperbolic_range_eV": 0.0, "absorption_of_a_small_sphere_in_water_um2_per_um3": {"400 to 700 nm": 15, "700 to 1350 nm": 2.4}, "mean_interband_ε2_from_800_to_2500_nm": 56}, "structure": {"cell": {"a": 7.633, "c": 5.306}, "sites": [["Pt", "1a", 0, 0, 0], ["Au", "6k", 0.3834, 0, 0.2297], ["Zn", "2c", "1/3", "2/3", 0], ["Zn", "2d", "1/3", "2/3", 0.5], ["Zn", "6k", 0.2669, 0, 0.7058]], "relaxed_in": "r²SCAN", "starting_structure": "a calculated one from the Alexandria database"}, "ground_state": {"method": "r²SCAN", "program": "dft", "energy_above_hull_meV_per_atom": 39, "magnetic_order": "none"}, "notes_on_the_results": {"notes": ["The free electrons' plasma energy is 5.93 eV (5.5 across c and 6.8 along c). The plasmon is given for light polarised along c, where the crystal conducts best. That polarisation's ε₁ first rises through zero at 7.07 eV, but with an ε₂ of 2.9 that is too damped to count as a plasmon. With such a loss a zero counts only if its width is under a fifth of its energy, and this one's width is 5.92 eV. That polarisation has no plasmon up to 23 eV.", "For light polarised along c, the ε₂ of the transitions between bands is already over 1 at 0.3 eV, the lowest energy that is looked at, so no onset is given.", "The absorption of a small sphere of it in water has no strong, clear peak between 0.5 and 5 eV, but rises to 119 μm² per μm³ by 5 eV. The sphere's plasmon needs ε₁ near −3.5 and a small ε₂.", "From 7.08 eV to 7.49 eV, ε₁ is negative for one polarisation and positive for another. But to count as hyperbolic it has to be larger in size than ε₂ in both, and no such range is 0.05 eV wide. Within that stretch it comes nearest at 7.27 eV, where ε is −0.18 + 2.8i across c and 0.18 + 3.1i along c."]}, "run_times": {"this_property": ["r²SCAN single point with independent-particle optics (17 atoms, 288 k-points, 214 bands, k·p interpolation between the k-points): 6.1 min on 4 vCPUs (Intel Xeon)."]}}